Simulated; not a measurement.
{"formula": "BaInGaF6", "space_group": "P3m1", "property": "large polarons", "method": {"name": "r²SCAN, by Fröhlich's model and Feynman's solution of it, from the band masses, the Born charges and the vibrations at Γ", "program": "dft", "known_error": "In our tests on six simple semiconductors and halides, the electrons' coupling lay within 20% of the value that follows from measurements in five (listed by Devreese, arXiv:cond-mat/0004497) and was half of it in CuCl (whose measured phonon we took from memory), and holes, edges of d or f bands and compounds of Pb, Bi or Po weren't tested."}, "notes": ["Spin–orbit coupling is left out. Where an edge is made of the levels of In, other than s levels, it can change that carrier's mass severalfold, and the other values change with the mass.", "Masses are in electron masses, at the polar phonons' energy from each band edge, and α is the Fröhlich coupling. The model leaves out short-range forces, which can trap a carrier whatever its α.", "The remaining notes are on the crystal's structure and ground state.", "The gap of a halide in r²SCAN is typically 25 to 35% too narrow, by our tests."], "values": {"electron_frohlich_coupling": null, "electron_polaron_binding_meV": null, "electron_polaron_mass_m_e": null, "hole_frohlich_coupling": 9.12, "hole_polaron_binding_meV": null, "hole_polaron_mass_m_e": null, "mean_longitudinal_polar_phonon_meV": 34}, "structure": {"cell": {"a": 5.736, "c": 4.709}, "sites": [["Ba", "1a", 0, 0, 0], ["In", "1b", "1/3", "2/3", 0.4682], ["Ga", "1c", "2/3", "1/3", 0.6732], ["F", "3d", 0.5093, 0.4907, 0.9032], ["F", "3d", 0.8302, 0.1698, 0.4653]], "relaxed_in": "r²SCAN", "starting_structure": "a calculated one from the Alexandria database"}, "ground_state": {"method": "r²SCAN", "program": "dft", "energy_above_hull_meV_per_atom": 43, "magnetic_order": "none"}, "notes_on_the_results": {"notes": ["ε∞ is 2.93 and ε₀ is 25.8, and 1/ε∞ − 1/ε₀, as a mean over directions, is 0.302. The longitudinal polar modes that screen most lie between 19 and 65 meV. One mean stands for them only roughly.", "Electrons, at A: the conductivity mass is 0.81, and α uses ⟨√m⟩² = 0.82. Summed over the polar modes, α is 5.57, and with a mean phonon of 34 meV the length √(ħ/2mω) is 11.6 Å. The polaron is bound by 212 meV, and its mass is 4.5. The polaron's binding and mass are unsure, since so strongly coupled a carrier may well trap itself and hop, which a large polaron's model doesn't describe. None of these numbers for the electrons counts as a value, since in r²SCAN another valley at M, or a flat stretch of the band, lies within 0.05 eV of their edge, and the model leaves that out.", "Holes, at H: the conductivity mass is 2.1, and α uses ⟨√m⟩² = 2.2. Summed over the polar modes, α is 9.12, and with a mean phonon of 34 meV the length √(ħ/2mω) is 7.2 Å. The polaron is bound by 400 meV, and its mass is 180. The polaron's binding and mass count as no value, since so strongly coupled a carrier may well trap itself and hop, which a large polaron's model doesn't describe."]}, "run_times": {"this_property": ["r²SCAN DFPT Γ-point phonons, permittivity and Born charges with their ground state (9 atoms, 80 k-points, further k-points of its own for the field's response): 34 s on 16 vCPUs (Intel Xeon).", "r²SCAN single point with band energies, 6 runs (9 atoms, 80 k-points): from 10 s (bands at 15 k-points) to 30 s (bands at 56 k-points) on 4 vCPUs (Intel Xeon), summing to 1.7 min.", "Together these used 16 vCPU-minutes."]}}